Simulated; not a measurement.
{"formula": "La5CoPb3", "space_group": "P6_3/mcm", "property": "orbital make-up of the electronic states", "method": {"name": "r²SCAN, with Löwdin's projections of the states", "program": "our DFT code", "known_error": "In our tests on 61 crystals, our DFT code and VASP agreed within 0.05 eV on a centre and 1 point on a share nine times in ten, but another choice of orbitals often changes a share by 10 to 60% of itself, and typically moves a centre by 0.1 eV, or by 0.3 for an early metal's d and 0.7 for a metal's p."}, "notes": ["Our DFT code projects the states on free atoms' orbitals, made orthogonal by Löwdin's method, and our own script averages over energy, so counts and shares are approximate.", "A shell's centre is the mean energy of the middle 80% of its filled states, over all its element's atoms, and its marks are the means around their 10% and 90% points. Its count includes its share of the bonds, so a formally empty shell has one too.", "Energies are from the Fermi level, and states are counted down to −12 eV, or −17 for La 5d, Pb 6s and Pb 6p. A shell may have gaps between its marks, so its centre is a mean and needn't be a level. Weight in a distant band can pull a mark far out, and the centre too.", "Densities of states are of both spins, and are converged to about 5%, except beside narrow peaks and in dips. Those at the Fermi level are averaged over about 0.1 eV, so beside a steep edge they take in its tail.", "The rest of the states lies in shells that aren't named, such as most elements' outer s, or in no orbital, as between the atoms. Most metals' empty p shells aren't projected on, so their neighbours' counts and shares take in part of that weight.", "The d shell of La is wide enough to take in part of the neighbours' states, so its weight in the filled states and at the Fermi level can be too high.", "The f shell of La is empty in the free atom, so its count is mixed in from other states, and its weight in the filled states and at the Fermi level depends much on the projection.", "These states are calculated without spin–orbit coupling, which would split Pb 6p.", "The remaining notes are on the crystal's structure and ground state.", "r²SCAN puts the magnetic metals Cr, Fe and Co too low in energy beside many of their compounds, so one that has been made can seem unstable, most of all where that element is among its competing phases.", "r²SCAN can give a metal moments that are too large, or that the real one lacks, and can choose the wrong order."], "structure": {"cell": {"a": 9.647, "c": 7.188}, "sites": [["La", "4d", "1/3", "2/3", 0], ["La", "6g", 0.2336, 0, 0.25], ["Co", "2b", 0, 0, 0], ["Pb", "6g", 0.5955, 0, 0.25]], "relaxed_in": "r²SCAN", "starting_structure": "a calculated one from the Materials Project"}, "values": {"filled_shells": {"La 5d": {"electrons_per_atom": 2.0, "centre_eV": -1.58, "lower_mark_eV": -5.0, "upper_mark_eV": -0.4}, "La 4f": {"electrons_per_atom": 0.2, "centre_eV": -1.1, "lower_mark_eV": -2.7, "upper_mark_eV": -0.3}, "Co 3d": {"electrons_per_atom": 7.9, "centre_eV": -1.77, "lower_mark_eV": -2.5, "upper_mark_eV": -0.8}, "Pb 6s": {"electrons_per_atom": 1.5, "centre_eV": -8.28, "lower_mark_eV": -8.7, "upper_mark_eV": -7.4}, "Pb 6p": {"electrons_per_atom": 2.9, "centre_eV": -1.46, "lower_mark_eV": -2.6, "upper_mark_eV": -0.5}}, "states_at_the_fermi_level_per_eV_per_atom": 0.47, "mean_states_per_eV_per_atom_in_ranges_from_the_fermi_level": {"−1.5 to 0 eV": 1.04, "−0.3 to 0 eV": 0.49, "0 to 0.3 eV": 0.7, "0 to 1.5 eV": 1.05}, "shares_at_the_fermi_level_percent": {"La 5d": 55, "Pb 6p": 20, "Co 3d": 11, "La 4f": 7, "the rest": 6}, "states_at_the_fermi_level_per_eV_per_atom_of_its_element": {"La 5d": 0.47, "La 4f": 0.063, "Co 3d": 0.48, "Pb 6s": 0.007, "Pb 6p": 0.28}}, "ground_state": {"method": "r²SCAN", "program": "our DFT code", "energy_above_hull_meV_per_atom": 81, "magnetic_order": "ferrimagnetic"}, "notes_on_the_results": {"notes": ["Within 1.5 eV of the Fermi level the density of states, per eV and atom and averaged over about 0.1 eV, is highest (1.66) at the upper end of that range. Within 1.5 eV of the Fermi level it is lowest (0.47) at the Fermi level."]}, "run_times": {"this_property": ["Our DFT code, r²SCAN single point with density of states (18 atoms, 5×5×5 k-mesh, 576-point k-mesh for the density of states, spin-polarised): 2.0 min on 16 vCPUs (AMD EPYC)."]}}